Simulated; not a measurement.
{"formula": "Al2SiO5", "space_group": "Pnnm", "property": "point defect", "of": {"defect": "Ti on Al's site", "site": ["Al", "4e", 0, 0, 0.2418]}, "method": {"name": "r²SCAN supercell at one k-point, searched from several starting structures in PBEsol, relaxed in VASP, given its energies by single points in our DFT code, corrected for its size, and set against HSE06's band edges", "program": "VASP 6.6.1 for the supercells' structures, with our DFT code for their energies, our DFT code for the band edges and the permittivity, and pydefect 0.10.1 for the correction", "known_error": "Twenty-nine levels of Ti to Cu, nearly all in tetrahedral semiconductors, were 0.2 eV from measured ones on average, but both in gaps of over 3.5 eV were 0.8 too high; formation energies were 0.5 eV off for Schottky and Frenkel pairs, nearly all in halides, and a like calculation of neutral oxygen vacancies was 0.8 eV off. All those tests but the oxygen vacancies' had VASP's energies for the supercells, and not our DFT code's. The cells weren't relaxed again in our DFT code, which would usually change the energies only slightly. A capture's relaxation and emission peak are more sensitive to that."}, "notes": ["Where Ti has a partly filled d or f shell, its levels are less sure, since r²SCAN misplaces such a shell.", "Each charge's spin was chosen at a k-point that splits degenerate levels, and in PBEsol unless another came close there, so a higher one may be the true one. Only the nearest neighbours are listed, so longer bonds may be left out. HSE06 often makes so wide a gap too narrow, by a few tenths of an eV or, in the widest, by over 2 eV, so levels may lie further from one edge or both than is given, and one just inside the true gap may be missed. The edges' error also passes into the formation energies of charged states, and of those with a shallow or localised carrier.", "The remaining notes are on the crystal's structure and ground state.", "The gap in r²SCAN is typically 20 to 30% too narrow, by our tests."], "caution": "Some of these results are doubtful; see the notes after them.", "structure": {"cell": {"a": 7.791, "b": 7.897, "c": 5.558}, "sites": [["Al", "4e", 0, 0, 0.2418], ["Al", "4g", 0.1297, 0.3612, 0], ["Si", "4g", 0.2462, 0.7484, 0], ["O", "4g", 0.0773, 0.1371, 0], ["O", "4g", 0.1029, 0.5999, 0], ["O", "4g", 0.4247, 0.6376, 0], ["O", "8h", 0.2298, 0.8666, 0.2396]], "relaxed_in": "r²SCAN", "starting_structure": "a measured one from the Crystallography Open Database"}, "values": {"host_band_gap_eV": 6.83, "stable_charges": [1, 0, -1], "transition_levels": [{"charges": "+1/0", "above_valence_band_eV": 3.98, "below_conduction_band_eV": 2.85}, {"charges": "0/-1", "above_valence_band_eV": 6.06, "below_conduction_band_eV": 0.77}], "formation_energy_with_fermi_level_at_valence_band_top_eV": {"+1": -3.37, "0": 0.61, "-1": 6.67, "-2": 14.04}, "formation_energy_with_fermi_level_in_mid_gap_eV": 0.05, "growth_for_these_energies": {"favours_the_defect": "most", "chemical_potentials_from_elements_at_0_K_eV": {"Ti": -1.32, "Al": -1.7}, "in_equilibrium_with": ["solid SiO₂ from the Materials Project", "solid Ti₂O₃ from the Materials Project"]}, "unpaired_electrons": {"+1": 0, "0": 1, "-1": 2}, "capture_of_a_carrier": {"charge_before": 0, "captures": "hole", "zero_phonon_line_eV": 3.98, "relaxation_energy_eV": 1.23, "mean_phonon_energy_meV": 89, "huang_rhys_factor": null, "classical_barrier_to_nonradiative_capture_eV": null, "emission_peak_if_radiative_eV": 2.75, "emission_width_at_300_K_eV": 0.8}}, "ground_state": {"method": "r²SCAN", "program": "our DFT code", "energy_above_hull_meV_per_atom": 0, "magnetic_order": "none"}, "notes_on_the_results": {"notes": ["Charges from +1 to −3 were calculated, in a supercell of 64 atoms whose images lie 9.6 Å apart. There, at one mean-value k-point, away from Γ, VASP relaxed 23 defect structures with PBEsol, and then, with r²SCAN, the best at each charge that the defect held. A relaxation stops, often at its first step in the second functional, once it is predicted to gain under 4 meV more in the first or 8 meV in the second, and that gain is counted. One that runs out of steps may have up to 50 meV left. The size correction (after Kumagai and Oba) uses a static permittivity of 5.4 to 8.6 by axis. Of two sites it is on the one that is lowest at a charge of +1, by 0.05 eV in PBEsol. Its other charges were started only there, and on another site its levels may differ.", "Aligned by the mean electrostatic potential, HSE06's valence-band top lies 0.91 eV below r²SCAN's, and its conduction-band bottom 0.24 eV above r²SCAN's, whose gap is 5.68 eV with the supercell's settings. Unless it is said below, a deep level stays put while those edges move, so its depth changes by that edge's shift.", "The formation energies and levels are from single points in our DFT code with r²SCAN, at the same k-point, on the structures that VASP relaxed: the perfect cell's and the defect's at charges of +1, 0, −1, −2 and −3. The elements' energies are our DFT code's too, as the chemical potentials are. The structures, the spins, the orbitals that decide which states count and the relaxation that follows a capture are VASP's. So are r²SCAN's own gap and band edges above, and the energy by which the perfect crystal traps a carrier, which therefore compares only roughly with the energies here.", "At a charge of +1, it has 6 O at 1.84 to 2.09 Å, where Al had 6 O at 1.83 to 2.08 Å. At a charge of 0, with one unpaired electron and 96% of the atoms' spin on one Ti, it has 6 O at 1.97 to 2.12 Å, where Al had 6 O at 1.83 to 2.08 Å. At a charge of −1, with two unpaired electrons and 96% of the atoms' spin on one Ti, it has 6 O at 2.07 to 2.19 Å, where Al had 6 O at 1.83 to 2.08 Å.", "At a charge of 0 the defect can capture a hole from the valence-band top, which frees 3.98 eV. The atoms then move, by 1.2 amu^½ Å in mass-weighted distance, and give 1.23 eV to phonons, so the emission peaks at 2.75 eV. Of that relaxation, 0.50 eV is the correction for the cell's size, mostly for the ions' polarisation beyond it. The motion and its forces are only those within the cell. By the forces that set off that motion, the phonons' mean energy is 89 meV. That makes the band 0.78 eV wide at half its height in the cold, and 0.80 eV at 300 K. The classical barrier to capture and the Huang–Rhys factor are too sensitive to the small forces that were left on the initial structure to be given. Any error in HSE06's gap passes into these energies. Stiff modes rule the phonons' mean energy, so a Huang–Rhys factor made from it would be a lower bound. This isn't the light of a transition within Ti's own d or f shells, which wasn't calculated. The hole is taken from its band's edge, though by this method it first traps itself in this crystal, by 1.17 eV, which would lower the zero-phonon line by as much. In our tests in GaN, this method's emission peaks were 0.15 to 0.9 eV too low.", "With the Fermi level at the valence-band top, the formation energy is 22.30 eV at a charge of −3. By these runs that charge is never stable, and in a larger cell the defect may not keep it.", "O₂ is taken as no richer than at 1000 K and 1 bar, and all else is at 0 K. With the Fermi level less than 3.37 eV above the valence-band top, or less than 0.16 eV below the conduction-band bottom, its energy is below zero, so it would form until it had pushed the Fermi level back.", "Another form of this crystal is 2 meV per atom lower, so this one may be unstable to a distortion that this supercell can't hold."]}, "run_times": {"this_property": ["Our DFT code, r²SCAN single point, 7 runs: from 11 s (32 atoms, 24 k-points) to 85 s (64 atoms, 1 k-point, spin-polarised) on 4 vCPUs, summing to 5.3 min.", "Our DFT code, HSE06 single point (32 atoms, 16 k-points): 43 s on 16 vCPUs (AMD EPYC).", "Our DFT code, r²SCAN single point with band energies (32 atoms, 54 k-points, bands at 4 k-points): 16 s on 4 vCPUs (AMD EPYC).", "Our DFT code, r²SCAN DFPT Γ-point phonons, permittivity and Born charges with their ground state (32 atoms, 24 k-points, further k-points of its own for the field's response): 50 s on 16 vCPUs (AMD EPYC).", "pydefect, finite-size charge corrections, 26 runs: 2 to 3 s each on 4 vCPUs (AMD EPYC), summing to 62 s.", "Its runs, timed or not, include those on the perfect crystal, and any on an element, but not those behind its hull of competing phases."]}}